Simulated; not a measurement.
{"formula": "RuO2", "space_group": "Pa-3", "property": "the elastic constants, and the bulk, shear and Young's moduli", "method": {"name": "small strains, starting from the crystal as relaxed in rVV10", "program": "VASP 6.6.1", "run_in": "rVV10", "as_run": ["VASP strained the relaxed crystal, in rVV10."], "in_general": "The cell is strained slightly along each independent direction, its atoms are relaxed, and the elastic constants are read from the stresses, in the ground state's own method and magnetic order. The moduli are Hill's means for a dense polycrystal at 0 K. They say how a perfect crystal gives at first, and nothing of when it yields or breaks. Our DFT code, VASP or ABINIT gives the forces and stresses, and our own scripts fit the constants to them. Outside our DFT code they also relax the atoms, and they correct VASP's stress for its cutoff."}, "notes": ["VASP strained the relaxed crystal, in rVV10."], "structure": {"cell": {"a": 4.914}, "sites": [["Ru", "4a", 0, 0, 0], ["O", "8c", 0.3515, 0.3515, 0.3515]], "relaxed_in": "rVV10", "starting_structure": "a calculated one from the Materials Project"}, "values": {"bulk_modulus_in_GPa": 272, "shear_modulus_in_GPa": 144, "Young's_modulus_in_GPa": 367}, "notes_on_the_results": {"notes": ["Elastic constants in GPa (atoms relaxed under strains of about 2%): C₁₁ = 446, C₁₂ = 185, C₄₄ = 154.", "A polycrystal, by Hill's mean: bulk modulus 272 GPa, shear modulus 144 GPa, Young's modulus 367 GPa, Poisson's ratio 0.28."]}, "run_times": {"this_calculation": ["The learned potential PET-OMat, finite-difference Hessian to precondition DFT's relaxation, 2 runs (12 atoms): 13 to 14 s each on 4 vCPUs (Intel Xeon).", "VASP, rVV10 relaxation in a fixed cell for the elastic constants, 2 runs (12 atoms, 12×12×12 k-mesh): 32 min (3 steps) and 36 min (4 steps) on 16 vCPUs (AMD EPYC).", "Together these used 18 vCPU-hours."]}}